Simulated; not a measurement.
{"formula": "B3S3Br3", "space_group": "P2_1/c", "property": "electric field gradients and quadrupole couplings", "method": {"name": "r²SCAN+rVV10", "program": "dft", "known_error": "In our tests on 74 crystals, 83 quadrupole couplings of various elements lay typically 10% from the measured ones, and within 25% four times in five, though small ones can be far off."}, "notes": ["The gradients are for atoms at rest. Vzz is the tensor's principal value of largest size. A coupling is the size of eQVzz/h, for the isotope's tabulated quadrupole moment Q (Stone, IAEA, INDC(NDS)-0833, 2021). A site's number counts its element's sites in the structure's order.", "The remaining notes are on the crystal's structure and ground state.", "In a crystal of molecules, the gap in r²SCAN+rVV10 was typically 35 to 45% narrower than by G₀W₀ in our tests."], "caution": "The crystal's structure or ground state is in some doubt; see the notes after the results.", "values": {"sites": {"B1": {"Vzz_1e21_V_per_m2": 2.38, "asymmetry": 0.36, "isotope": "11B", "quadrupole_coupling_size_MHz": 2.34, "highest_NQR_line_MHz": 1.19}, "B2": {"Vzz_1e21_V_per_m2": 2.38, "asymmetry": 0.36, "isotope": "11B", "quadrupole_coupling_size_MHz": 2.33, "highest_NQR_line_MHz": 1.19}, "B3": {"Vzz_1e21_V_per_m2": 2.37, "asymmetry": 0.37, "isotope": "11B", "quadrupole_coupling_size_MHz": 2.33, "highest_NQR_line_MHz": 1.19}, "S1": {"Vzz_1e21_V_per_m2": 9.72, "asymmetry": 0.02, "isotope": "33S", "quadrupole_coupling_size_MHz": 16.3, "highest_NQR_line_MHz": 8.15}, "S2": {"Vzz_1e21_V_per_m2": 9.69, "asymmetry": 0.09, "isotope": "33S", "quadrupole_coupling_size_MHz": 16.3, "highest_NQR_line_MHz": 8.15}, "S3": {"Vzz_1e21_V_per_m2": 9.8, "asymmetry": 0.06, "isotope": "33S", "quadrupole_coupling_size_MHz": 16.5, "highest_NQR_line_MHz": 8.23}, "Br1": {"Vzz_1e21_V_per_m2": 46.5, "asymmetry": 0.47, "Vzz_axis": "towards a neighbouring B", "isotope": "79Br", "quadrupole_coupling_size_MHz": 347, "highest_NQR_line_MHz": 180}, "Br2": {"Vzz_1e21_V_per_m2": 46.6, "asymmetry": 0.43, "Vzz_axis": "towards a neighbouring B", "isotope": "79Br", "quadrupole_coupling_size_MHz": 348, "highest_NQR_line_MHz": 179}, "Br3": {"Vzz_1e21_V_per_m2": 46.3, "asymmetry": 0.41, "Vzz_axis": "towards a neighbouring B", "isotope": "79Br", "quadrupole_coupling_size_MHz": 346, "highest_NQR_line_MHz": 178}}}, "structure": {"cell": {"a": 13.722, "b": 4.012, "c": 17.822, "beta": 115.57}, "sites": [["B", "4e", 0.1214, 0.2096, 0.1664], ["B", "4e", 0.2612, 0.0296, 0.5941], ["B", "4e", 0.3345, 0.0221, 0.7746], ["S", "4e", 0.132, 0.2159, 0.5707], ["S", "4e", 0.2155, 0.2825, 0.273], ["S", "4e", 0.3704, -0.0879, 0.6919], ["Br", "4e", 0.0121, 0.5079, 0.3477], ["Br", "4e", 0.2869, -0.0594, 0.4983], ["Br", "4e", 0.4429, -0.083, 0.8841]], "relaxed_in": "r²SCAN+rVV10", "starting_structure": "a calculated one from the Materials Project"}, "ground_state": {"method": "r²SCAN+rVV10", "program": "dft", "energy_above_hull_meV_per_atom": 0, "magnetic_order": "none"}, "notes_on_the_results": {"notes": ["By Löwdin's projections, Br1's p orbital along the axis of Vzz holds 1.38 electrons, and the two across it 1.87 each on average; Br2's p orbital along the axis of Vzz holds 1.38 electrons, and the two across it 1.87 each on average; Br3's p orbital along the axis of Vzz holds 1.38 electrons, and the two across it 1.87 each on average. These counts move charge from anions to cations, so they compare only between sites with like neighbours, and to about 0.03 electron. In our tests such counts followed large changes of a gradient, but not always those of about 10%.", "The remaining notes are on the crystal's structure and ground state.", "The crystal's relaxation moved far from the starting structure."]}, "run_times": {"this_property": ["r²SCAN+rVV10 single point with electric field gradients (36 atoms, 56 k-points): 31 s on 16 vCPUs (Intel Xeon).", "r²SCAN+rVV10 single point (36 atoms, 56 k-points): 20 s on 16 vCPUs (AMD EPYC).", "Together these used 14 vCPU-minutes."]}}